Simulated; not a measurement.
{"formula": "LaCuPF", "space_group": "P4/nmm", "property": "relaxed structure and formation energy", "method": {"name": "r²SCAN", "program": "dft", "known_error": "On compounds other than oxides and halides in our tests, it missed measured formation enthalpies by 0.06 eV per atom and volumes by 1.6% on average. Its competing phases and elements may have used any of our builds. Put on one zero, their energies agreed within 0.13 meV per atom in nine of ten, but about one magnetic run in fifty ended in another state."}, "notes": ["A learned potential took the relaxation's first steps, and DFT finished it. No distortion of lower symmetry was looked for, except any that an order of spins or orbitals brings, so the crystal may be unstable against one.", "The hull is built from a list of measured and predicted phases of these elements, in the same method. Most of those were relaxed by a learned potential and then loosely by DFT, which in a few left the potential's cell as it was.", "In our tests the cohesive energies of 22 transition metals missed by 0.4 eV per atom on average, and a compound carries its elements' errors in proportion.", "The formation energy is relative to double hcp La, fcc Cu, black P (measured enthalpies usually start from red P or else from white P, which lies higher) and F₂ molecules.", "Our list of phases has no other structure of this formula, so none was compared.", "r²SCAN puts Cu's and Ag's filled d levels too high, so such a compound's gap is typically 0.6 to 1.1 eV too narrow, and can close."], "caution": "Some of these results are doubtful; see the notes after them.", "structure": {"origin_choice": 2, "cell": {"a": 3.923, "c": 8.569}, "sites": [["La", "2c", 0.25, 0.25, 0.3076], ["Cu", "2a", 0.75, 0.25, 0], ["P", "2c", 0.25, 0.25, 0.8374], ["F", "2b", 0.75, 0.25, 0.5]], "relaxed_in": "r²SCAN", "before_relaxation": {"source": "a calculated one from the Alexandria database", "space_group": "P4/nmm", "origin_choice": 2, "cell": {"a": 3.933, "c": 8.577}, "sites": [["La", "2c", 0.25, 0.25, 0.3065], ["Cu", "2a", 0.75, 0.25, 0], ["P", "2c", 0.25, 0.25, 0.8359], ["F", "2b", 0.75, 0.25, 0.5]]}}, "values": {"formation_energy_eV_per_atom": -2.22, "energy_above_hull_meV_per_atom": 0, "cohesive_energy_eV_per_atom": 5.24, "band_gap_eV": 0.0, "states_at_fermi_level_per_eV_per_atom": 0.04, "unenhanced_sommerfeld_coefficient_mJ_per_K2_per_mol_of_atoms": 0.1, "density_g_per_cm3": 6.36, "volume_Å3_per_atom": 16.48, "magnetic_order": "none", "dimensions_of_bonding": 3, "is_polar": false, "nearest_neighbours_Å": {"Cu–P": 2.41, "La–F": 2.56}, "neighbours": {"La": "4 F at 2.56 Å, 4 P at 3.04 Å and 4 Cu at 3.29 Å [1 more P at 4.03 Å]", "Cu": "4 P at 2.41 Å, 4 Cu at 2.77 Å and 4 La at 3.29 Å [CuP₄ tetrahedron]", "P": "4 Cu at 2.41 Å and 4 La at 3.04 Å", "F": "4 La at 2.56 Å"}, "shortest_distances_of_other_pairs_Å": {"La–La": 3.92}, "lowest_mixture_of_other_formulas": [{"formula": "La3Cu4P4F2", "space_group": "I4/mmm", "share_of_atoms": 0.65, "formation_energy_eV_per_atom": -1.681, "structure_is_by_analogy": true}, {"formula": "LaF3", "space_group": "P-3c1", "share_of_atoms": 0.2, "formation_energy_eV_per_atom": -4.508, "structure_is_from": "the Materials Project"}, {"formula": "LaP", "space_group": "Fm-3m", "share_of_atoms": 0.1, "formation_energy_eV_per_atom": -1.823, "structure_is_from": "the Materials Project"}, {"formula": "Cu", "share_of_atoms": 0.05}], "energy_above_that_mixture_meV_per_atom": -43}, "notes_on_the_results": {"notes": ["The states at the Fermi level are averaged over about 0.1 eV. Its bands overlap so little that this average may be what gives it most of them, so they and the Sommerfeld coefficient are only rough.", "Through its 4 P and 4 F, La shares faces with 4 La, edges with 4 La and 4 Cu, and corners with 4 La and 8 Cu. Through its 4 P, Cu shares edges with 4 La and 4 Cu, and corners with 8 La and 4 Cu (Cu–P–Cu 109°).", "The relaxed crystal is itself among the listed phases, one from Alexandria.", "No lower state came from starting with parallel spins.", "It has no gap, as the valence and conduction bands overlap, by at least 0.09 eV."]}, "run_times": {"relaxation_and_ground_state": ["The learned potential PET-MAD, first guess at the structure, which DFT may not use (8 atoms): 13 s on 4 vCPUs (AMD EPYC).", "r²SCAN single point, 5 runs (8 atoms): from 8 s (256 k-points, light settings) to 14 s (648 k-points) on 4 vCPUs (AMD EPYC), summing to 59 s.", "r²SCAN relaxation (8 atoms, 294 k-points, 6 steps): 19 s on 4 vCPUs (AMD EPYC).", "r²SCAN single point with band energies, 3 runs (8 atoms, 384 k-points): from 10 s (bands at 7 k-points) to 16 s (bands at 164 k-points) on 4 vCPUs (AMD EPYC), summing to 37 s.", "r²SCAN single point with band energies (8 atoms, 384 k-points, bands at 514 k-points): 12 s on 16 vCPUs (AMD EPYC).", "Together these used 12 vCPU-minutes."]}}